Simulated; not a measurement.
{"property": "capture of carriers at a defect's level", "host": "cubic BN", "formula": "BN", "space_group": "F-43m", "defect": "B on a site of N", "symbol": "B_N", "level": "(-1/-2)", "series": ["Capture at the levels of B_N in cubic BN", "Capture at the (-1/-2) level of B_N in cubic BN, alone and with a neighbouring defect", "Capture at the (-1/-2) level of defects on a site of N in cubic BN", "Capture at the (-1/-2) level of B on an anion's site, in several hosts"], "method": "Every value is calculated by DFT, and not measured, in our plane-wave PAW DFT code. Each is under its method's name: the screened hybrid HSE06; DD-r²SCAN, which is r²SCAN with a share of 1/ε∞ = 0.224 of unscreened exact exchange; the middle-range hybrid HISS; or plain r²SCAN, whose gap is too narrow. The cell has 216 sites, on r²SCAN's lattice, with one mean-value k-point and smooth cutoffs centred on 480 eV (HSE06 and HISS) and 510 eV (DD-r²SCAN and r²SCAN). Each charge's start came from a search of many sites, shapes and spins in r²SCAN and HSE06. HSE06 relaxed those starts. To find two states that a downhill path joins, one charge's structure is then given the other charge and relaxed. Each method relaxed both states at those spins, and followed each along the line through the minima, with closed shells kept unpolarised. Lower electronic states were searched for at both minima's structures, and not at the other points. The points take a looser SCF tolerance than the default, which moved a test's energy by under 0.2 meV. Where the carrier leaves its orbital on the defect, the difference of the two curves is extended as a straight line. Levels have Kumagai and Oba's correction (Phys. Rev. B 89, 195205), and count from that method's own band edges. The ions beyond the cell are added, as a second vibration that a point charge displaces, to the relaxation energies, Huang–Rhys factors, light, barriers and cross-sections. Cross-sections follow Alkauskas, Yan and Van de Walle (Phys. Rev. B 90, 075202), on each method's anharmonic curves. All take HSE06's electron–phonon coupling with the bands within 26 meV of the edge, uncorrected for the cell's charge, and a point charge's Sommerfeld factor at HSE06's harmonic mean mass. That analysis is by our own code. There is no spin–orbit coupling, dispersion term, vibrational entropy or narrowing of the gap by vibrations.", "lab_check": {"result": "This kind missed most of the marks that were set before it was compared with measurements. Only its levels passed. The figures are HSE06's, mostly for Si, Ge and GaN, and no gate oxide or silicon nitride was checked.", "levels": "Passed in HSE06 and DD-r²SCAN, and missed in the other two. 55 of 57 were found, and missed by 0.13 eV on average (10% of the gap), and by up to 0.67. DD-r²SCAN's missed by 0.13, HISS's by 0.18 and r²SCAN's by 0.28. Differences within a host missed by 0.14 eV, which is 90% of their mean size, though those over 0.2 eV had the right sign in 93% of pairs. The only three in oxides (Ga₂O₃ and ZnO) were all about 0.4 eV too shallow (34 to 71% of their depth). HSE06's gaps of GaN and AlN are 8% too narrow, and the other hybrids' 5 to 16% too wide. Oxides' gaps may be further off.", "relaxation_energies": "Missed. 20 were too large by 0.17 eV on average (53% of the measured mean), as an offset and not a factor, and the other hybrids' were larger still. In GaN about 0.07 eV of that comes from how the measured ones are defined. Changes within a host were good to 28%, and those over 0.1 eV had the right sign in 96% of pairs. Ten phonon energies were 37% too low, largely as they leave out the ions beyond the cell.", "light": "Missed. All 16 energies were too low, by 0.45 eV on average (17%; DD-r²SCAN's missed by 12% and HISS's by 11%) and by up to 1.3 in ZnO, though changes over 0.2 eV within a host all had the right sign. Ten widths in GaN were within 11% on average, but their order was unreliable.", "cross_sections": "Missed badly. 30 of 44 got a value. The 16 that release under three times their relaxation energy were off by a median factor of 10, and by up to 10⁵. The other 14 were off by a median factor of about 6,000, and by up to 10¹⁰ or more, nearly all too low, as were all 7 at attractive centres.", "barriers": "Missed. The cross-sections' own had a value for only 11, which missed by 0.02 eV on average, or as much as their size. Of the 16 classical barriers on the curves, 8 were under 0.1 eV, and the rest were 0.12 to 2.3 eV. So a high barrier or a small cross-section here doesn't show that the real capture is slow."}, "known_error": "A random sample, of 69 levels of 25 defects, was repeated in HSE06 in a cell about twice as large, at one k-point. In gaps over 2 eV the levels moved by 0.3% of the gap on average, the relaxation energies by 1.5% of their mean and the barriers by 5% of theirs. In narrower gaps those were 1.3%, 7% and 27%, the last mostly in a few cases. Cross-sections typically moved under twofold, but at worst by over 10⁵ (in Ge). By the later, fuller set of those repeats, about one in nine distances between the minima, and one in seven Huang–Rhys factors, moved by 10% or more. Searching 26 crossings in all coordinates changed their barriers by about 20% of their mean, and lowered 5 by over 0.1 eV. In a small cell, VASP's HSE06 repeated 172 sums of the two relaxation energies to 0.3% of their mean in the wider gaps, and to 0.5% in the narrower. In one more it ended in another electronic state, and was 55% higher. A barrier that rests on an extended curve is rough. Searching 47 defects again, with three times the random moves, found a state that was over 0.1 eV lower at 5 of their 154 stable charges (3%), all in oxides.", "definitions": "Q is the mass-weighted distance along the straight line from the higher charge's minimum (x = 0) to the lower's (x = 1). A charge's relaxation energy is its energy at the other's structure above its own minimum. Its phonon energy is from the cell's curvature along Q about that minimum, and its Huang–Rhys factor counts the phonons in its relaxation. A barrier on the curves is the least classical energy at which the two states meet, with the carrier at its band's edge. Tunnelling or a crossing off the line can make a real activation energy far lower, and a repulsive centre's field adds to it. Marcus's is (released − λ)²/4λ, for the mean relaxation energy λ, where the two are within twofold. A capture is inverted if it releases more than the final charge's relaxation energy. Light's energies are vertical ones, between the level and that band's edge. They're given where they lie in the gap and both charges keep the carrier on the defect, and don't show that it glows. A width is at half height, for a Gaussian. It takes one vibration along the line for all those in the cell, and so is narrower than they would give wherever soft and stiff ones both take part. A cross-section is for direct capture by many phonons alone, into one final structure, and is the coefficient over √(3kT/m), with the density-of-states mass. It leaves out capture through excited or hydrogen-like states, other vibrations, Auger capture and light, so a real one can be far larger. The carrier is taken to be in its band, though many oxides trap holes by themselves. A host's atom between the sites, with an empty site beside it, has sometimes just swung aside by about 1 Å, with its bonds whole. A small v is a vacancy.", "notes_with_values_in_HSE06_unless_they_name_another_method": ["Some of these results are doubtful; see the notes after them."], "band_gap_eV": {"HSE06": 5.79, "DD-r²SCAN": 6.68, "HISS": 6.65, "r²SCAN": 5.0}, "level_above_valence_band_eV": {"HSE06": 3.84, "DD-r²SCAN": 4.28, "HISS": 4.34, "r²SCAN": 3.28}, "distance_between_the_minima_u½Å": {"HSE06": 0.59, "DD-r²SCAN": 0.6, "HISS": 0.6, "r²SCAN": 0.6}, "longest_move_of_an_atom_Å": {"HSE06": 0.09, "DD-r²SCAN": 0.09, "HISS": 0.09, "r²SCAN": 0.09}, "part_of_each_relaxation_energy_from_ions_beyond_the_cell_eV": 0.15, "states": [{"charge": -1, "net_spin_μB": 1, "structure_in_HSE06": "One B lies on a 4-fold site of N, with 4 B at 1.60 to 1.74 Å.", "relaxation_energy_eV": {"HSE06": 0.75, "DD-r²SCAN": 0.81, "HISS": 0.82, "r²SCAN": 0.71}, "phonon_energy_meV": {"HSE06": 117, "DD-r²SCAN": 120, "HISS": 122, "r²SCAN": 116}, "Huang_Rhys_factor": {"HSE06": 6.0, "DD-r²SCAN": 6.4, "HISS": 6.4, "r²SCAN": 5.7}}, {"charge": -2, "net_spin_μB": 0, "structure_in_HSE06": "One B lies on a 4-fold site of N, with 4 B at 1.58 to 1.59 Å.", "relaxation_energy_eV": {"HSE06": 0.78, "DD-r²SCAN": 0.83, "HISS": 0.85, "r²SCAN": 0.77}, "phonon_energy_meV": {"HSE06": 127, "DD-r²SCAN": 131, "HISS": 133, "r²SCAN": 126}, "Huang_Rhys_factor": {"HSE06": 5.9, "DD-r²SCAN": 6.1, "HISS": 6.2, "r²SCAN": 5.9}}], "electron_capture": {"reaction": "B_N(-1) + e⁻ → B_N(-2)", "centre": "repulsive", "energy_released_eV": {"HSE06": 1.95, "DD-r²SCAN": 2.4, "HISS": 2.31, "r²SCAN": 1.72}, "Marcus's_barrier_eV": {"HSE06": 0.46, "DD-r²SCAN": 0.76, "HISS": 0.65, "r²SCAN": 0.32}, "emitted_light_eV": {"HSE06": 1.17, "DD-r²SCAN": 1.57, "HISS": 1.46, "r²SCAN": 0.94}, "its_width_at_0_K_eV": {"HSE06": 0.74, "DD-r²SCAN": 0.77, "HISS": 0.78, "r²SCAN": 0.73}, "absorbed_light_that_frees_the_carrier_eV": {"HSE06": 2.7, "DD-r²SCAN": 3.2, "HISS": 3.13, "r²SCAN": 2.42}, "direct_multiphonon_cross_section_at_300_K_cm²": {"HSE06": 1.8e-21, "DD-r²SCAN": 1.7e-22, "HISS": 4.1e-22, "r²SCAN": 6e-21}, "its_range_among_the_hybrids_in_decades": 1.0, "in_HSE06": {"coupling_eV_per_u½Å": 0.034, "coupling_taken_at": "B_N(-1)", "Sommerfeld_factor_at_300_K": 0.002, "coefficient_at_300_K_cm³_per_s": 3.2e-14, "cross_section_cm²": {"150 K": 2.6e-22, "450 K": 4.9e-21}, "its_activation_energy_near_300_K_eV": 0.07}}, "hole_capture": {"reaction": "B_N(-2) + h⁺ → B_N(-1)", "centre": "attractive", "energy_released_eV": {"HSE06": 3.84, "DD-r²SCAN": 4.28, "HISS": 4.34, "r²SCAN": 3.28}, "barrier_rests_on_an_extended_curve_in": "HSE06, DD-r²SCAN, HISS and r²SCAN", "barrier_on_the_curves_eV": {"HSE06": "over 2.5", "DD-r²SCAN": "over 2.5", "HISS": "over 2.5", "r²SCAN": "over 2.5"}, "Marcus's_barrier_eV": {"HSE06": "over 2.5", "DD-r²SCAN": "over 2.5", "HISS": "over 2.5", "r²SCAN": 2.18}, "emitted_light_eV": {"HSE06": 3.09, "DD-r²SCAN": 3.47, "HISS": 3.52, "r²SCAN": 2.57}, "its_width_at_0_K_eV": {"DD-r²SCAN": 0.74, "HISS": 0.77}, "absorbed_light_that_frees_the_carrier_eV": {"HSE06": 4.62, "DD-r²SCAN": 5.11, "HISS": 5.19, "r²SCAN": 4.05}, "doubts_on_the_cross_section": "In HSE06 the capture releases over three times its relaxation energy, where one vibration gives far too little, and other routes usually take over. An attractive centre often captures much faster through its hydrogen-like states.", "direct_multiphonon_cross_section_at_300_K_cm²": {"HSE06": 1.8e-23, "DD-r²SCAN": "under 1e-24", "HISS": "under 1e-24", "r²SCAN": 5.8e-21}, "in_HSE06": {"coupling_eV_per_u½Å": 0.081, "coupling_taken_at": "B_N(-1)", "Sommerfeld_factor_at_300_K": 33.0, "coefficient_at_300_K_cm³_per_s": 2.1e-16, "cross_section_cm²": {"150 K": 3.2e-23, "450 K": 1.8e-23}, "its_activation_energy_near_300_K_eV": -0.01}}, "agreement_between_methods": {"the_level_lies": {"in the gap's upper half": "HSE06, DD-r²SCAN, HISS and r²SCAN"}, "the_lower_barrier_on_the_curves_is": {"the electron's": "HSE06, DD-r²SCAN, HISS and r²SCAN"}, "the_electron's_capture_is": {"inverted": "HSE06, DD-r²SCAN, HISS and r²SCAN"}, "the_hole's_capture_is": {"inverted": "HSE06, DD-r²SCAN, HISS and r²SCAN"}, "range_of_λ_among_the_hybrids_as_percent_of_its_mean": 9}, "atoms_in_HSE06": {"orbital_that_takes_the_carrier": "By Löwdin's projections at x = 0.5 and one k-point, which can make like atoms differ, it has 37% on B1 (mostly p) and 27% on B5 (mostly p), and 1% on the half of the atoms that is furthest from the defect.", "bonds_and_near_distances_that_change_most_Å_from_-1_to_-2": ["B5–B1 1.736 → 1.584", "N3–B5 1.548 → 1.596", "B5–N2 1.553 → 1.595", "N1–B5 1.553 → 1.595", "B6–N1 1.558 → 1.523", "B7–N2 1.558 → 1.523"], "columns": "atom | place at x = 0, in Å from the defect's middle | move to x = 1, in Å | moments at x = 0 and 1, in μB | Bader charges likewise", "nearest_atoms": ["B1 | 0.00 0.00 0.00 | -0.05 -0.05 -0.05 | 0.29 0.00 | 0.62 1.13", "B2 | 0.88 0.88 -1.01 | -0.01 -0.01 0.05 | 0.04 0.00 | 1.21 1.05", "B3 | -1.02 0.87 0.87 | 0.05 -0.01 -0.01 | 0.04 0.00 | 1.23 1.05", "B4 | 0.87 -1.02 0.87 | -0.01 0.05 -0.01 | 0.05 0.00 | 1.23 1.05", "B5 | -1.01 -1.01 -0.99 | 0.04 0.04 0.03 | 0.24 0.00 | 1.66 1.05", "N1 | -1.87 -0.05 -1.86 | -0.03 -0.01 -0.03 | 0.04 0.00 | -2.23 -2.25", "N2 | -0.05 -1.87 -1.86 | -0.01 -0.02 -0.03 | 0.04 0.00 | -2.23 -2.25", "N3 | -1.87 -1.87 -0.04 | -0.02 -0.02 -0.01 | 0.04 0.00 | -2.24 -2.25", "B6 | -2.77 -0.95 -2.76 | 0.00 0.01 0.00 | 0.01 0.00 | 2.23 2.24", "B7 | -0.95 -2.77 -2.76 | 0.01 0.00 0.00 | 0.01 0.00 | 2.23 2.24"]}, "curves_in_HSE06": {"columns": "x | Q in u½Å | the cell's energy in eV above its own minimum, of B_N(-1) | of B_N(-2). Brackets mark a point that the curve leaves out, as one charge's electrons are changing their state there or before it, and a dash one that wasn't obtained.", "points": ["-2.20 | -1.31 | 2.589 | 5.513", "-1.60 | -0.95 | 1.392 | 3.790", "-1.03 | -0.61 | 0.592 | 2.407", "-0.49 | -0.29 | 0.135 | 1.338", "0.00 | 0.00 | 0.000 | 0.625", "0.25 | 0.15 | 0.037 | 0.358", "0.50 | 0.30 | 0.148 | 0.162", "0.75 | 0.44 | 0.337 | 0.041", "1.00 | 0.59 | (0.598) | 0.000", "1.46 | 0.87 | (0.917) | 0.151", "1.91 | 1.13 | – | 0.617", "2.35 | 1.40 | – | 1.421", "2.79 | 1.66 | – | 2.627"]}, "host_crystal": {"primitive_cell_Å": ["1.8049 -1.8049 0.0000", "-1.8049 0.0000 -1.8049", "1.8049 1.8049 0.0000"], "supercell_matrix": [[-3, 0, 3], [-3, 0, -3], [-3, -6, -3]], "nearest_image_Å": 10.8, "means_over_directions_in_r²SCAN": {"optical_permittivity": 4.46, "static_permittivity": 6.93, "mean_longitudinal_optical_phonon_meV": 161}, "masses_of_one_band_and_valley_in_HSE06": {"electron": {"density_of_states": 0.41, "harmonic_mean": 0.37}, "hole": {"density_of_states": 1.0, "harmonic_mean": 0.49}}}, "notes_on_the_results": {"notes_with_values_in_HSE06_unless_they_name_another_method": ["In HSE06 and r²SCAN the carrier changes its orbital on the defect between the minima. The curves keep to one orbital, so barriers beyond that change are less sure."]}, "run_times": ["HSE06 relaxation and search for lower electronic states in our DFT code, 3 runs (216 atoms): 15 to 24 s each on one H100.", "HSE06 in our DFT code: both charges' relaxations, the points of both curves, and the searches for lower electronic states (216 atoms): 128 s on one H100.", "HSE06 relaxation of the perfect supercell, and band edges in the primitive cell, in our DFT code (216 atoms): 10 s on one H100.", "HSE06 electron–phonon couplings with the band edges in our DFT code (216 atoms): 87 s on one H100.", "DD-r²SCAN in our DFT code: both charges' relaxations, the points of both curves, and the searches for lower electronic states (216 atoms): 196 s on one H100.", "DD-r²SCAN relaxation of the perfect supercell, and band edges in the primitive cell, in our DFT code (216 atoms): 12 s on one H100.", "HISS in our DFT code: both charges' relaxations, the points of both curves, and the searches for lower electronic states (216 atoms): 180 s on one H100.", "HISS relaxation of the perfect supercell, and band edges in the primitive cell, in our DFT code (216 atoms): 22 s on one H100.", "r²SCAN in our DFT code: both charges' relaxations, the points of both curves, and the searches for lower electronic states (216 atoms): 513 s on 32 vCPUs (AMD EPYC 9755).", "r²SCAN relaxation of the perfect supercell, and band edges in the primitive cell, in our DFT code (216 atoms): 12 s on 32 vCPUs (AMD EPYC 9755)."]}